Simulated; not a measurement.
{"formula": "CaSc4Al5", "space_group": "P4/mmm", "property": "optical response and colour of a metal", "method": {"name": "r²SCAN", "program": "dft", "known_error": "In our tests on 21 metals, its reflectance near 633 nm missed the measured one by 4 percentage points in the median, but by 19 to 28 in copper, TiN and AuAl₂, and in an earlier test by 38 in VN."}, "notes": ["The spectrum is that of independent particles, without local fields or spin–orbit coupling. The free electrons' damping isn't calculated, but taken as 0.1 eV. The transitions between bands are smeared by 0.1 eV, and their lifetimes, which would smooth peaks and dips, are left out.", "A reflectance is a flat surface's at normal incidence, and the colour is that of its mirror reflection in daylight. They and ε are means over polarisations. The film is free-standing and has that mean ε, and the sunlight is AM1.5G. The sphere is far smaller than the wavelength, and a value for a range is a mean over photon energy.", "The lowest plasmon is taken as the first energy at which ε₁ rises through zero with an ε₂ under 2, or under 5 if that zero is sharp. The strongest peak of energy loss can lie far higher. Over 8 eV ε₁ often grazes zero, so the plasmon can be many eV wide, and another zero could have counted. Its energy hasn't been tested against measurement."], "structure": {"cell": {"a": 3.411, "c": 17.405}, "sites": [["Ca", "1a", 0, 0, 0], ["Sc", "2g", 0, 0, 0.2137], ["Sc", "2g", 0, 0, 0.4049], ["Al", "1d", 0.5, 0.5, 0.5], ["Al", "2h", 0.5, 0.5, 0.1199], ["Al", "2h", 0.5, 0.5, 0.3094]], "relaxed_in": "r²SCAN", "starting_structure": "a calculated one from the Alexandria database"}, "values": {"unscreened_plasma_energy_of_free_electrons_eV": 3.28, "least_unscreened_plasma_energy_over_polarisations_eV": 2.0, "polarisation_of_plasmon_and_onset": "across c", "lowest_plasmon_eV": 13.99, "interband_onset_eV": null, "reflectance_percent": {"450 nm": 56, "550 nm": 59, "633 nm": 59, "650 nm": 60}, "permittivity_at_633_nm": {"ε1": -1.6, "ε2": 26}, "interband_ε2": {"0.5 eV": 31, "0.75 eV": 17, "1 eV": 23, "1.25 eV": 23, "1.5 eV": 33, "2 eV": 25, "3 eV": 13, "5 eV": 5.2}, "plasmonic_quality_−ε1/ε2_at_633_nm": 0.06, "colour_CIELAB": {"L*": 81, "a*": -1, "b*": 2, "C*": 2}, "sunlight_absorbed_by_an_opaque_piece_percent": 43, "daylight_through_a_10_nm_film_percent": 19, "width_of_hyperbolic_range_eV": 0.0, "absorption_of_a_small_sphere_in_water_um2_per_um3": {"400 to 700 nm": 14, "700 to 1350 nm": 3.5}, "mean_interband_ε2_from_800_to_2500_nm": 24}, "ground_state": {"method": "r²SCAN", "program": "dft", "energy_above_hull_meV_per_atom": 36, "magnetic_order": "none"}, "notes_on_the_results": {"notes": ["The free electrons' plasma energy is 3.28 eV (3.8 across c and 2.0 along c). The plasmon is given for light polarised across c, where the crystal conducts best. That polarisation's ε₁ first rises through zero at 0.67 eV, but with an ε₂ of 15 that is too damped to count as a plasmon. The lowest zero that is sharp, or has little loss, is the plasmon at 13.99 eV.", "Up to 8 eV, the mean ε₂ of the transitions between bands has local peaks of 38 at 1.6 eV and 8.5 at 6.1 eV. For light polarised across c, the ε₂ of the transitions between bands is already over 1 at 0.3 eV, the lowest energy that is looked at, so no onset is given. A clear window, in which it stays under 1 just above the plasmon, is looked for only where the plasmon lies under 5 eV.", "At 633 nm, depending on the polarisation, it reflects 58% across c and 61% along c, a contrast of 3 points.", "Between 0.5 and 5 eV, a small sphere of it in water absorbs with its most prominent peak at 4.81 eV, where its cross-section for each volume is 90 μm² per μm³ and ε is −2.2 + 5.2i. The sphere's plasmon needs ε₁ near −3.5 and a small ε₂.", "From 0.3 eV, the lowest energy that is looked at, to 0.50 eV, ε₁ is negative for one polarisation and positive for another, and that is the widest of several such stretches. But to count as hyperbolic it has to be larger in size than ε₂ in both, and no such range is 0.05 eV wide. Within that stretch it comes nearest at 0.30 eV, where ε is −119 + 51i across c and 39 + 96i along c."]}, "run_times": {"this_property": ["r²SCAN single point with independent-particle optics (10 atoms, 324 k-points, 162-point k-mesh for the optics, 122 bands, k·p interpolation between the k-points): 90 s on 4 vCPUs (AMD EPYC)."]}}